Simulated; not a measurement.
{"property": "binding of a point defect to a dislocation", "host": "BP", "host_structure": "zinc-blende", "dislocation": "30° Shockley partial", "burgers_vector": "1/6⟨112⟩, 1.85 Å long", "line": "⟨110⟩", "glide_plane": "{111}", "core": "B core", "form": "glide set, with its core atoms paired along the line", "defect": "Be in place of B", "series": ["Substitutes for B, and its vacancy, at the 30° Shockley partial (B core) in BP, by defect", "Be in place of B at the dislocations of BP, by dislocation"], "definition": "The defect's energy in the perfect crystal less that at its best place found at the core, each over the same cell without it, so that a positive value means attraction. The defect is defined by the atoms added and removed, and may take any shape. The main value has the Fermi level at the middle of each method's own gap, and on each side the charge that HSE06 makes stable there, among those found. The cores' own bands keep their filling.", "cell": "A periodic cell of 576 atoms, 12.8 Å long along the line, has two straight dislocations of opposite sign, joined by a ribbon of intrinsic stacking fault. Each lies 15 Å from the nearest other, and the cell was strained to cancel its mean stress, except along the line. The two cores are chemically unlike, and can carry opposite charges, which shifts each one's electrostatic potential. One dislocation takes the defect.", "method": "Plane-wave PAW DFT in our DFT code, at 0 K, with no vibrations or spin–orbit coupling. Every run has a cutoff of 330 eV (the middle of its fade, and below the program's default for many elements) and Gaussian smearing of 0.01 eV. r²SCAN relaxed the structures, at its own lattice. The values in HSE06 and a dielectric-dependent r²SCAN hybrid (11.4% exact exchange, which is 1/ε∞ in r²SCAN) are single points on those. Each supercell's energy follows our DFT code's search for lower electronic states, magnetic ones included. The reference is a perfect supercell of 576 atoms with the same length along the line. Forces are under 0.02 eV/Å, at the k-point (¼, ¼, ¼). Charged cells have Kumagai and Oba's correction, with r²SCAN's static permittivity (a mean of 8.8), and the two cells are aligned by the potential at the atoms farthest from the cores. A charge counts only where our own test finds its carriers bound to the defect, and not spread through the cell or along a core. A carrier that only a hybrid's own relaxation would trap is missed.", "search": "At the core the learned potential PET-MAD made 62 relaxations, from unlike sites and from random leaps. At each charge of the main search another learned potential relaxed 40 starts. DFT relaxed 22 structures: the lowest of those and some sites picked for their strain or bonding, and at other charges its own lowest and some with a bond opened. The perfect crystal was searched likewise, with 3 in DFT.", "known_errors": "This kind of calculation missed its small check against measurements. In Si, r²SCAN binds neutral O 44% and neutral B 90% more strongly than measured, and neutral Au 53% more weakly, though measurements average over sites. A weaker check of sites, mostly against images of nitride alloys, passed with 9 of 10: in eight cases in GaN, AlN and diamond (four from one experiment) r²SCAN puts the solute on the observed side of the core, as its size alone would, and in GaN it picks the dislocation that gathers more Al, but not the one that gathers more Mg. Binding energies in other hosts, and the charge levels, are unchecked. In 15 repeats, a cell with 1.8 times the atoms changed r²SCAN's binding by 0.025 eV (3%) on average, and by up to 0.08 eV (20%) for a charged dopant in GaAs. In 5, a longer line changed it by 0.016 eV (1%) on average. In 29 random cases, two searches from different seeds, one twice as wide and neither with exchanges of atoms, gave main values within 0.05 eV in 25. For a vacancy and an interstitial in SiC they differed by 0.6 and 0.7 eV (19 and 66%). In 6 cases the energy at some charge differed by over 0.1 eV, so the other charges and the levels are less sure. On 67 bindings in 14 semiconductors, r²SCAN in VASP differed by 0.024 eV (2%) on average, and at most by 0.18 eV (43%), for Cu in InP. That leaves out five in which VASP ended in another spin state, and those in which it gave no value. In 58 tests of r²SCAN, PBEsol and RPBE on small cells, these settings gave forces within 0.5% of those at 600 eV with the default cores.", "doubts": ["A charged defect's binding here includes the electrostatic potential of a charged line, which depends on the distance to the other core, and in a real crystal on its screening."], "charge": {"at_the_core": -1, "in_the_perfect_crystal": -1}, "binding_energy_eV": {"r²SCAN": 0.28, "HSE06": 0.28, "dielectric-dependent r²SCAN hybrid": 0.28}, "agreement": "All find attraction. They span 0.00 eV, or 0% of their mean size.", "by_charge": {"+3": {"r²SCAN at the core": "leaves holes in a band", "r²SCAN in the perfect crystal": "not calculated"}, "+1": {"r²SCAN at the core": "3 P at 1.98–1.99 Å, 0.0 μB", "r²SCAN in the perfect crystal": "leaves holes in a band"}, "0": {"r²SCAN at the core": "4 P at 2.06–2.11 Å, 1.0 μB", "r²SCAN in the perfect crystal": "leaves holes in a band"}, "−1": {"r²SCAN at the core": "4 P at 2.07–2.12 Å, 0.0 μB", "r²SCAN in the perfect crystal": "4 P at 2.04 Å, 0.0 μB", "binding_eV": {"r²SCAN": 0.28, "HSE06": 0.28}}}, "charge_levels": {"about": "Transitions between the charges that count, in eV above the perfect crystal's valence edge, so with no shallow, hydrogen-like ones. HSE06 has only the charges that r²SCAN makes stable, or nearly so, in or near its gap, at the core or in the crystal. The core's are given only within the window in which the clean core stays neutral, as judged by the clean array's bands and by opening a bond to trap two carriers.", "r²SCAN": {"crystal's_gap": 1.42, "in_the_perfect_crystal": "none found", "window": [0.15, 1.15], "at_the_core": {"+1/−1": 0.34}, "binding_eV_with_the_Fermi_level_at_the_window's_ends": [0.66, 0.28]}, "HSE06": {"crystal's_gap": 1.96, "in_the_perfect_crystal": "none found", "window": [0.16, 1.69], "at_the_core": {"+1/−1": 0.62}, "binding_eV_with_the_Fermi_level_at_the_window's_ends": [1.2, 0.28]}}, "by_place": {"about": "r²SCAN's binding at each unlike place that it relaxed, with the charge −1 there and in the perfect crystal.", "columns": ["x from the core's middle (Å)", "y", "the clean site's volume (% over the crystal's)", "nearest atoms", "binding (eV)"], "rows": [[1.5, -2.2, 6.6, "4 P at 2.07–2.12 Å", 0.28], [1.5, -2.2, 5.3, "4 P at 2.05–2.12 Å", 0.22], [-1.4, -2.1, 4.6, "4 P at 2.01–2.14 Å", 0.16], [-1.4, -2.1, 3.4, "4 P at 2.01–2.13 Å", 0.13], [-8.2, 8.3, 0.0, "4 P at 2.03–2.04 Å", 0.0, "between the dislocations"], [0.1, 0.6, -3.9, "3 P + 1 B at 2.01–2.10 Å", -0.39], [-0.8, 3.2, -6.2, "4 P at 1.98–2.03 Å", -0.69]]}, "structures_in_r²SCAN": {"about": "Of the main states. Atoms are given in Å from the guest, with z along the line, and at the core y normal to {111}. The crystal's nearest neighbours are 1.96 Å apart. A Löwdin charge depends on its basis, and suits only a comparison of the two places.", "clean_core": {"period_ang": 6.42, "in_6.42_ang_of_line": {"rings_of_3_4_5_or_7_atoms": {"5": 3}, "atoms_without_their_four_usual_neighbours": {"B bonded to 1 B and 3 P": 2}}, "shortest_and_longest_bonds_ang": {"B–P": [1.9, 2.07], "B–B": [1.89, 1.89]}, "least_and_greatest_bond_angle_deg": [88, 128]}, "at_the_core": {"ang_from_the_core's_middle": 2.6, "side": "away from the extra half-plane (stretched)", "clean_site's_Voronoi_volume_percent_over_the_crystal's": 6.6, "clean_site's_neighbours": {"P": 4}, "electron's_potential_energy_at_the_clean_site_over_the_far_atoms'_eV": -0.1, "nearest_atoms": "4 P at 2.07–2.12 Å", "ang_off_its_site": 0.03, "host_atoms_that_moved_over_0.3_bonds": 0, "Lowdin_charge_e": 1.39, "moment_added_to_the_cell_muB": 0.0, "charge_correction_eV": 0.1, "atoms": ["Be 0.00 0.00 0.00", "P 0.99 -0.73 -1.66", "P 1.02 -0.71 1.65", "P 0.20 2.03 0.42", "P -1.98 -0.63 -0.37", "B 1.13 2.62 -1.24", "B -2.92 0.01 1.18", "B 0.07 -0.02 3.21", "B 0.95 -2.68 1.55", "B 0.06 -0.03 -3.24", "B 2.87 -0.07 -1.54", "B -1.92 -2.62 -0.29", "B 0.94 -2.69 -1.70", "B 2.89 -0.07 1.70", "B -1.42 2.82 1.28", "P -1.87 -0.62 2.87", "B 1.29 2.63 1.93", "P 0.30 1.94 -2.93"]}, "in_the_perfect_crystal": {"nearest_atoms": "4 P at 2.04 Å", "ang_off_its_site": 0.0, "host_atoms_that_moved_over_0.3_bonds": 0, "Lowdin_charge_e": 1.39, "moment_added_to_the_cell_muB": 0.0, "charge_correction_eV": 0.1, "atoms": ["Be 0.00 0.00 0.00", "P 0.96 -0.68 -1.66", "P 0.96 -0.68 1.66", "P -1.92 -0.68 0.00", "P 0.00 2.04 0.00", "B 0.01 -0.01 3.23", "B 0.01 -0.01 -3.23", "B -2.80 -0.01 -1.61", "B -2.80 -0.01 1.61", "B -0.93 2.65 -1.61", "B -1.88 -2.63 0.00", "B -0.93 2.65 1.61", "B 1.86 2.65 0.00", "B 2.80 -0.01 -1.62", "B 0.94 -2.63 -1.62", "B 2.80 -0.01 1.62", "B 0.94 -2.63 1.62"]}}, "run_times": ["r²SCAN relaxation of the host alone in the dipole's cell, with a search for lower electronic states, in our DFT code (576 atoms): 23 s on one H100.", "a search of a defect's sites and shapes, with the learned potential PET-MAD, 2 runs (576 atoms): 247 to 383 s each on 16 vCPUs (AMD EPYC 9755).", "r²SCAN relaxation of the defect in the dipole's cell, with a search for lower electronic states, in our DFT code, 22 runs (576 atoms): 19 to 43 s each on one H100.", "relaxations with a learned potential, and not DFT, 7 runs (576 atoms): 6 to 11 s each on one shared H100.", "r²SCAN relaxation of the host after the guest has left, in the dipole's cell, with a search for lower electronic states, in our DFT code (576 atoms): 23 s on one H100.", "HSE06 single point of the defect in the dipole's cell, with a search for lower electronic states, in our DFT code, 3 runs (576 atoms): 35 to 58 s each on one H100.", "HSE06 single point of the host alone in the dipole's cell, with a search for lower electronic states, in our DFT code (576 atoms): 33 s on one H100.", "r²SCAN relaxation of carriers that the clean core traps, in the dipole's cell, with a search for lower electronic states, in our DFT code, 2 runs (576 atoms): 23 to 29 s each on one H100.", "dielectric-dependent r²SCAN hybrid single point of the defect in the dipole's cell, with a search for lower electronic states, in our DFT code (576 atoms): 41 s on one H100.", "dielectric-dependent r²SCAN hybrid single point of the host alone in the dipole's cell, with a search for lower electronic states, in our DFT code (576 atoms): 44 s on one H100.", "r²SCAN relaxation of the host alone in the perfect supercell, with a search for lower electronic states, in our DFT code (576 atoms): 20 s on one H100.", "r²SCAN relaxation of the defect in the perfect supercell, with a search for lower electronic states, in our DFT code, 3 runs (576 atoms): 21 to 40 s each on one H100.", "HSE06 single point of the defect in the perfect supercell, with a search for lower electronic states, in our DFT code (576 atoms): 47 s on one H100.", "HSE06 single point of the host alone in the perfect supercell, with a search for lower electronic states, in our DFT code (576 atoms): 32 s on one H100.", "dielectric-dependent r²SCAN hybrid single point of the defect in the perfect supercell, with a search for lower electronic states, in our DFT code (576 atoms): 42 s on one H100.", "dielectric-dependent r²SCAN hybrid single point of the host alone in the perfect supercell, with a search for lower electronic states, in our DFT code (576 atoms): 41 s on one H100."]}